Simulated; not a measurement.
{"formula": "BeSiAs2", "space_group": "I-42d", "property": "point defect", "of": {"defect": "Si on As's site"}, "method": {"name": "HSE06 supercell at one k-point, with the atoms held where r²SCAN left them after a search in PBEsol, and corrected for its size", "program": "VASP 6.6.1, with our DFT code for the band gap and the permittivities, and pydefect 0.10.1 for the correction", "known_error": "This sort of defect wasn't checked systematically, but donors' levels deeper than 0.1 eV were 0.3 eV from measured ones on average, and anion vacancies' 0.5 eV."}, "notes": ["Charges from +1 to −1 were calculated, in a supercell of 48 atoms whose images lie 10.0 Å apart. There, at one mean-value k-point, away from Γ, VASP relaxed seven defect structures with PBEsol, and then, with r²SCAN, the best at each charge that the defect held. A relaxation stops, often at its first step in the second functional, once it is predicted to gain under 4 meV more in the first or 8 meV in the second, and that gain is counted. One that runs out of steps may have up to 50 meV left. The size correction (after Kumagai and Oba) uses a static permittivity of 10.5 to 10.8 by axis.", "Only the nearest neighbours are listed, so longer bonds may be left out.", "The remaining notes are on the crystal's structure and ground state.", "The gap in r²SCAN is typically 20 to 30% too narrow, by our tests."], "caution": "Some of these results are doubtful; see the notes after them.", "structure": {"cell": {"a": 5.334, "c": 10.646}, "sites": [["Be", "4a", 0, 0, 0], ["Si", "4b", 0, 0, 0.5], ["As", "8d", 0.2331, 0.25, 0.125]], "relaxed_in": "r²SCAN", "starting_structure": "a calculated one from the Materials Project"}, "values": {"host_band_gap_eV": 1.66, "stable_charges": [0, -1], "transition_levels": [{"charges": "0/-1", "above_valence_band_eV": null, "below_conduction_band_eV": null}]}, "ground_state": {"method": "r²SCAN", "program": "our DFT code", "energy_above_hull_meV_per_atom": 0, "magnetic_order": "none"}, "notes_on_the_results": {"notes": ["VASP then ran HSE06 on three of the defect's structures and on the perfect cell, with the atoms held. Those are the states that were stable in r²SCAN or might become so, and the hybrid hasn't tested any other charge. The valence-band top is the perfect cell's highest level, moved by r²SCAN's step from its k-point to the true top, and the gap of 1.7 eV is HSE06's by our DFT code.", "A carrier is widely spread in the hybrid. In so small a cell its exchange with itself and the size correction then make its level too deep, so that isn't settled. In our tests such acceptors came out 0.15 to 0.35 eV deeper than measured.", "A charge of +1 isn't counted, since its last carriers are probably the band's own, which only so small a cell holds near the defect.", "As the Fermi level rises through the gap, the defect's charge seems to go from +1 to 0, then −1. (+1/0) isn't settled, and came out 0.06 eV above the valence-band top and 1.60 eV below the conduction-band bottom. (0/−1) isn't settled, and came out 0.41 eV above the valence-band top and 1.25 eV below the conduction-band bottom.", "Counting from the valence-band top, the study from r²SCAN's energies, in the same gap, has (0/−1) at 0.23 eV.", "At a charge of −1, it has 2 Be at 2.22 Å and 2 Si at 2.30 Å, where As had 2 Be at 2.26 Å and 2 Si at 2.36 Å. At a charge of 0, with one unpaired electron and 36% of the atoms' spin on one Si, one Be and one As, it has 2 Be at 2.21 to 2.29 Å and 2 Si at 2.32 Å, where As had 2 Be at 2.26 Å and 2 Si at 2.36 Å. At a charge of +1, it has 2 Be at 2.20 to 2.33 Å and 2 Si at 2.31 to 2.34 Å, where As had 2 Be at 2.26 Å and 2 Si at 2.36 Å.", "At a charge of +1 and 0 a carrier has a wide orbital, which in so small a cell gains up to 0.14 eV too much by exchange with itself, so it may be bound that much less."]}, "run_times": {"this_property": ["Our DFT code, r²SCAN single point (8 atoms, 75 k-points): 7 s on 4 vCPUs (AMD EPYC).", "Our DFT code, HSE06 single point with band energies (8 atoms, 5×5×5 k-mesh, bands at 2 k-points): 38 s on 16 vCPUs (AMD EPYC).", "Our DFT code, r²SCAN single point with band energies (8 atoms, 147 k-points, bands at 4 k-points): 8 s on 4 vCPUs (AMD EPYC).", "Our DFT code, r²SCAN DFPT Γ-point phonons, permittivity and Born charges with their ground state (8 atoms, 147 k-points, further k-points of its own for the field's response): 25 s on 16 vCPUs (AMD EPYC).", "pydefect, finite-size charge corrections, 9 runs: 2 to 4 s each on 4 vCPUs, summing to 26 s.", "Its runs, timed or not, include those on the perfect crystal, and the semilocal search for the defect's structures."]}}